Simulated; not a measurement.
{"formula": "Ag(BF4)Cl", "space_group": "P4/nmm", "property": "magnetic ground state among collinear orders", "method": {"name": "r²SCAN", "program": "dft", "known_error": "On insulators without a U in our tests, it told rightly whether a magnet has a net moment or is an antiferromagnet in 124 of 135, missed measured ordered moments by 0.4 μB on average, and gave an order to 9 of 22 that really have none. Its competing phases and elements may have used any of our builds. Put on one zero, their energies agreed within 0.13 meV per atom in nine of ten, but about one magnetic run in fifty ended in another state."}, "notes": ["The moments are spins alone, and a site's is that within a sphere whose radius is about 0.4 of its atom's shortest bond."], "caution": "Some of these results are doubtful; see the notes after them.", "structure": {"origin_choice": 2, "cell": {"a": 6.892, "c": 4.738}, "sites": [["Ag", "2c", 0.25, 0.25, 0.1562], ["B", "2a", 0.75, 0.25, 0], ["Cl", "2c", 0.25, 0.25, 0.6578], ["F", "8i", 0.25, 0.5858, 0.1745]], "relaxed_in": "r²SCAN", "starting_structure": "a calculated one, made by putting other elements into a structure from the Materials Project or the Crystallography Open Database and relaxing it with the learned potential PET-OMat"}, "values": {"magnetic_order": "antiferromagnetic", "kind_of_order_is_decided_in_this_method": true, "net_moment_μB_per_formula_unit": 0.0, "site_moments_μB": {"Ag": [0.18, -0.18]}, "list_of_orders": [{"order": "the ground state's order (spins opposed in all of the Ag–Ag pairs at 4.74 Å, half at 5.09 Å and all at 6.89 Å)", "energy_meV_per_magnetic_atom": -14.6}, {"order": "spins opposed in all of the Ag–Ag pairs at 4.74 Å, half at 5.09 Å and half at 6.89 Å", "energy_meV_per_magnetic_atom": -13.3}, {"order": "spins opposed in all of the Ag–Ag pairs at 4.74 Å, none at 5.09 Å and none at 6.89 Å", "energy_meV_per_magnetic_atom": -11.6}, {"order": "spins opposed in all of the Ag–Ag pairs at 4.74 Å, all at 5.09 Å and none at 6.89 Å", "energy_meV_per_magnetic_atom": -11.6}, {"order": "no moments", "energy_meV_per_magnetic_atom": 0}]}, "ground_state": {"method": "r²SCAN", "program": "dft", "energy_above_hull_meV_per_atom": 49}, "notes_on_the_results": {"notes": ["By their coarse meshes of k-points, the list's energies can be several meV off.", "Spins are opposed in all of the Ag–Ag pairs at 4.74 Å and in half at 5.09 Å. The spins form (111) layers 1.1 to 2.3 Å apart, two up and two down. The pairs that Cl bridges at over 140° are Ag–Cl–Ag at 4.74 Å (180°), all opposed.", "This is the lowest state found from ten collinear starts. The list's distances and energies, per Ag, are from rougher runs with fewer k-points, on the structure relaxed from parallel spins. With the full k-points, and relaxed only where that promised a gain, this state lies 7.7 meV per Ag below the state without moments. Relaxing this order promised next to no gain, so its structure is the one to which the parallel start relaxed.", "In r²SCAN, a gap as narrow as this crystal's is often half the real one, or less."]}}